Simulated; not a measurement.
{"formula": "TiFePtGa", "space_group": "F-43m", "property": "altermagnetism and spin splitting", "method": {"name": "r²SCAN", "program": "dft", "known_error": "Its classing of a given order agreed with a second analysis for all 137 antiferromagnets in our tests, so it is as sure as the calculated order and structure."}, "notes": ["The values leave out spin–orbit coupling.", "The remaining notes are on the crystal's structure and ground state.", "r²SCAN puts the magnetic metals Cr, Fe and Co too low in energy beside many of their compounds, so one that has been made can seem unstable, most of all where that element is among its competing phases.", "r²SCAN can give a metal moments that are too large, or that the real one lacks, and can choose the wrong order."], "caution": "The crystal's structure or ground state is in some doubt; see the notes after the results.", "values": {"is_altermagnet": false, "largest_spin_moment_within_a_sphere_μB": 2.19}, "structure": {"cell": {"a": 6.073}, "sites": [["Ti", "4a", 0, 0, 0], ["Fe", "4c", 0.25, 0.25, 0.25], ["Pt", "4d", 0.75, 0.75, 0.75], ["Ga", "4b", 0.5, 0.5, 0.5]], "relaxed_in": "r²SCAN", "starting_structure": "a calculated one from the Open Quantum Materials Database"}, "ground_state": {"method": "r²SCAN", "program": "dft", "energy_above_hull_meV_per_atom": 61, "magnetic_order": "antiferromagnetic"}, "notes_on_the_results": {"notes": ["In the calculated order, spins are opposed in 2/3 of the Fe–Fe pairs at 4.29 Å and in none at 6.07 Å. The real crystal's pattern can be another.", "It isn't an altermagnet, since a translation takes one spin's atoms to the other's, which makes the two spins' bands the same at every k-point. None of the orders that were searched is one.", "The remaining notes are on the crystal's structure and ground state.", "In its magnetic order, a distortion strains the crystal by up to 0.5%, which is averaged out in the structure that is given."]}}